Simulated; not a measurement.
{"material": "amorphous Ta₆₂Zr₂₇Si₆Ba₅ oxide", "nominal_atomic_percent": {"Ba": 1.53, "O": 69.33, "Si": 1.84, "Ta": 19.02, "Zr": 8.28}, "how_its_cells_were_made": "The learned potential PET-MAD-S 1.6 cooled 6 melts of about 100 atoms (starting temperature 4100 to 4500 K) at 91 to 98 K/ps, with its pressure corrected to DFT's, to 45% of their starting temperature, and then to 300 K in a few ps. VASP, in r²SCAN+rVV10 without spin, then relaxed each glass's atoms and volume at 0 K. Springs kept the hot anions from pairing. So fast a quench leaves more disorder than a real glass has, and the composition may really crystallise or unmix.", "cell": "Number 5 of 6. One cell's values scatter about the glass's.", "atoms_in_the_cell": {"Ba": 2, "O": 67, "Si": 2, "Ta": 18, "Zr": 8}, "structure": {"method": "A learned potential's quench, last relaxed in r²SCAN+rVV10 by our DFT code.", "cubic_cell_side_angstrom": 11.126, "positions_angstrom": {"Ba": [[3.76, 2.2, 1.49], [4.93, 1.71, 5.28]], "O": [[9.51, 6.16, 3.26], [2.83, 9.9, 1.6], [3.7, 0.94, 7.53], [2.76, 9.56, 6.64], [9.59, 10.3, 4.58], [1.34, 0.99, 1.0], [3.49, 6.21, 8.4], [10.27, 10.54, 10.19], [10.97, 2.96, 6.81], [1.27, 9.22, 10.63], [1.46, 1.55, 8.62], [8.78, 0.46, 8.18], [1.03, 0.69, 5.77], [7.62, 0.24, 2.14], [7.64, 8.99, 1.46], [7.7, 10.65, 10.41], [0.9, 10.32, 8.35], [0.72, 5.96, 0.52], [3.16, 11.1, 10.09], [6.61, 6.68, 2.65], [1.99, 9.1, 3.85], [6.61, 6.19, 5.75], [6.28, 3.5, 0.72], [10.78, 1.95, 10.25], [7.07, 8.15, 9.01], [5.89, 1.98, 2.93], [5.18, 9.03, 11.05], [8.05, 4.96, 7.75], [1.52, 3.77, 1.89], [8.05, 8.37, 4.04], [10.02, 7.16, 10.04], [4.85, 2.69, 9.26], [11.09, 7.98, 4.91], [8.47, 4.37, 5.27], [4.91, 7.88, 7.05], [1.17, 7.66, 8.12], [5.64, 6.3, 0.04], [5.26, 10.31, 2.28], [7.48, 9.19, 6.28], [11.04, 4.02, 4.26], [9.09, 6.78, 6.15], [4.53, 7.93, 3.88], [3.61, 8.51, 9.22], [9.68, 9.08, 7.49], [6.35, 2.9, 6.94], [9.92, 8.58, 2.19], [2.55, 3.07, 5.26], [3.11, 4.52, 11.07], [9.12, 2.41, 3.07], [10.4, 0.05, 2.09], [7.89, 2.53, 9.46], [8.78, 1.83, 0.64], [7.47, 4.26, 2.69], [4.2, 5.01, 2.22], [10.32, 4.39, 9.57], [0.66, 1.67, 3.39], [3.02, 0.37, 3.64], [3.02, 7.2, 0.67], [5.53, 0.74, 11.07], [5.64, 5.16, 8.93], [5.11, 10.15, 5.0], [1.79, 4.15, 8.47], [10.05, 4.16, 1.41], [2.34, 7.08, 5.63], [1.66, 6.51, 3.15], [8.47, 6.16, 0.73], [5.91, 10.88, 8.37]], "Si": [[1.47, 7.6, 4.35], [8.01, 5.59, 6.25]], "Ta": [[9.3, 4.33, 3.6], [6.36, 10.26, 0.75], [9.41, 8.58, 5.62], [8.37, 7.31, 2.25], [8.95, 0.92, 9.99], [5.92, 5.28, 1.53], [0.31, 3.13, 8.59], [6.82, 3.69, 8.45], [10.15, 5.55, 11.03], [0.87, 2.57, 5.1], [9.0, 10.14, 2.79], [7.38, 2.41, 1.97], [2.04, 0.06, 7.18], [2.89, 7.71, 7.34], [2.26, 5.44, 1.61], [4.69, 0.78, 9.27], [4.03, 9.72, 3.57], [3.09, 8.87, 11.11]], "Zr": [[5.95, 8.05, 5.34], [3.65, 4.43, 9.26], [7.66, 9.86, 8.14], [5.37, 7.3, 9.32], [1.02, 0.25, 10.22], [10.76, 2.26, 1.6], [1.34, 10.88, 2.76], [10.93, 8.65, 9.14]]}}, "density": {"method": "The volume that VASP's r²SCAN+rVV10 gave after the learned potential's quench.", "known_error": "It was 4% from the measured density (root mean square) in 45 oxide glasses and dense films.", "g_per_cm3": 6.5}, "thermal_conductivity": {"method": "Calculated by the harmonic theory of Allen and Feldman, in r²SCAN+rVV10 without spin, by our plane-wave PAW DFT code. That relaxed the cell's atoms again at its volume, to 0.003 eV/Å, and found its force constants by perturbation theory, at 500 eV and Γ. They were interpolated to 4×4×4 wavevectors, with the long-ranged forces of the Born charges. A mode's diffusivity sums its couplings to the others by the heat flux, and we gave that sum's delta function a Gaussian's standard deviation of 1.1 meV, which is four spacings of the lower half of the modes. The modes have Bose–Einstein statistics, and the structure is frozen at every temperature. Anharmonicity, the long free paths of sound waves, any electrons' heat and a film's interfaces are left out.", "known_error": "It usually reads low, and it failed its check on films. For about 55 bulk oxide glasses at room temperature, it gave a median 0.8 of the measured value, and 0.65 to 1.1 for eight in ten. About a quarter of those were measured as diffusivities, which we multiplied by our own heat capacities. For 19 oxide and nitride films the median was 0.8 too, but that range was 0.5 to 1.6, and it predicted the changes between one laboratory's films no better than assuming none. In–Zn and In–Ga–Zn oxides read 0.45 to 0.75, and no oxide of Hf or Zr could be checked. Other temperatures are nearly unchecked, and the cold values can be much lower still, as Si₃N₄'s was at 100 K.", "at_300_k_w_per_m_k": 0.689, "along_x_y_and_z_at_300_k_w_per_m_k": [0.699, 0.726, 0.643], "by_temperature_w_per_m_k": {"100 K": 0.359, "150 K": 0.484, "200 K": 0.574, "250 K": 0.64, "300 K": 0.689, "400 K": 0.753, "500 K": 0.791, "600 K": 0.814}}, "dielectric_response": {"method": "Perturbation theory in r²SCAN+rVV10 by our DFT code, on a shifted 2×2×2 mesh, with the ions' part from the harmonic modes at Γ. One soft mode can dominate that part in a cell.", "known_error": "These weren't themselves checked against measurements. In 356 oxide cells both constants were a median 2% above those of a method in VASP, whose static constant erred by about 25% against measured oxides. That one was 1.6 to 1.8 times too high for five of nine films with much La or Zr, and only 0.4 to 0.6 of the four highest measured constants, those of Nb₂O₅, SrTa₂O₆, LaLuO₃ and a bismuth borate.", "electronic_dielectric_constant": 4.03, "static_dielectric_constant": 17.6, "mean_born_charges_e": {"Ba": 2.89, "O": -2.42, "Si": 4.28, "Ta": 5.86, "Zr": 5.26}}, "run_times": ["r²SCAN+rVV10 relaxation, perturbation theory with a field and Allen–Feldman sums in our DFT code (97 atoms): 552 s on 16 vCPUs (AMD EPYC)."]}